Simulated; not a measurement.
{"formula": "SeS", "space_group": "C2", "property": "Seebeck coefficient against doping and temperature", "of": {"carriers": "holes"}, "method": {"name": "Boltzmann equation at a constant relaxation time, on HSE06's bands with spin–orbit coupling, as our own script fitted them to its levels and r²SCAN's", "program": "The DFT code and BoltzTraP2 26.3.1", "known_error": "In our only tests with gaps over 1 eV in r²SCAN, on three oxides and TiCoSb, whose gaps reach 2.2 eV, it fell short of all 14 measured coefficients, typically by a third."}, "notes": ["BoltzTraP2 interpolated the bands from 632 k-points that symmetry leaves distinct, and misses further points near the edges by about 1 meV.", "Each mass is that of one parabolic band with as many holes and the same conductivity or Seebeck coefficient.", "The values without an axis are for grains of all orientations side by side. In so low a symmetry the axes are the conductivity's principal ones, which are found anew at each doping and temperature.", "While one sign of carrier conducts, the coefficient depends on how the relaxation time changes with energy, and not on its length. The second set of values has scattering in proportion to the density of states, which in doped crystals missed measurements by more, nearly always falling short, and sometimes had the wrong sign.", "Doping only moves the Fermi level in the static crystal's bands, which is crude at 10²¹ per cm³. Phonon drag and polarons are left out, and whether the crystal can be so doped or so heated isn't calculated.", "The remaining notes are on the crystal's structure and ground state.", "The gap in r²SCAN+rVV10 is typically 20 to 30% too narrow, by our tests."], "caution": "Some of these results are doubtful; see the notes after them.", "values": {"net_doping_per_cm3": [1e+18, 1e+19, 1e+20, 1e+21], "seebeck_coefficient_microvolt_per_K": {"300 K": [592, 395, 207, 70], "600 K": [697, 499, 304, 138], "900 K": [761, 563, 366, 185]}, "seebeck_coefficient_with_scattering_by_density_of_states_microvolt_per_K": {"300 K": [519, 324, 145, 22], "600 K": [619, 421, 228, 61], "900 K": [681, 483, 287, 108]}, "seebeck_coefficient_by_axis_microvolt_per_K": {"best conducting": {"300 K": [592, 395, 208, 68], "600 K": [689, 491, 296, 121], "900 K": [740, 542, 345, 157]}, "second": {"300 K": [610, 412, 224, 85], "600 K": [732, 534, 341, 179], "900 K": [809, 611, 414, 231]}, "third": {"300 K": [570, 372, 183, 54], "600 K": [683, 486, 294, 156], "900 K": [780, 582, 388, 222]}}, "conductivity_over_relaxation_time_1e18_per_ohm_m_s": {"300 K": [0.025, 0.25, 2.5, 20], "600 K": [0.021, 0.21, 2.0, 17], "900 K": [0.016, 0.16, 1.6, 14]}, "conductivity_over_relaxation_time_by_axis_1e18_per_ohm_m_s": {"best conducting": {"300 K": [0.054, 0.54, 5.2, 42], "600 K": [0.043, 0.43, 4.2, 34], "900 K": [0.032, 0.32, 3.1, 26]}, "second": {"300 K": [0.012, 0.12, 1.2, 12], "600 K": [0.012, 0.12, 1.2, 11], "900 K": [0.011, 0.11, 1.1, 11]}, "third": {"300 K": [0.011, 0.11, 1.0, 5.3], "600 K": [0.0074, 0.074, 0.71, 5.3], "900 K": [0.0059, 0.059, 0.58, 5.2]}}, "fermi_level_below_the_valence_band_top_eV": {"300 K": [-0.11, -0.05, 0.02, 0.14], "600 K": [-0.29, -0.17, -0.04, 0.11], "900 K": [-0.49, -0.32, -0.13, 0.07]}, "conductivity_mass_in_electron_masses": {"300 K": [1.1, 1.1, 1.1, 1.4], "600 K": [1.4, 1.4, 1.4, 1.7], "900 K": [1.7, 1.7, 1.8, 2.0]}, "seebeck_mass_in_electron_masses": {"300 K": [2.1, 2.2, 2.2, 2.4], "600 K": [2.4, 2.4, 2.4, 2.7], "900 K": [2.6, 2.7, 2.7, 2.8]}, "highest_power_factor_over_relaxation_time_1e10_W_per_m_K2_s": {"300 K": 12, "600 K": 32, "900 K": 48}, "doping_at_that_power_factor_per_cm3": {"300 K": 3e+20, "600 K": 1e+21, "900 K": 1e+21}, "seebeck_coefficient_at_that_power_factor_microvolt_per_K": {"300 K": 135, "600 K": 138, "900 K": 185}, "gap_of_these_bands_eV": 2.36}, "structure": {"cell": {"a": 5.407, "b": 8.288, "c": 4.858, "beta": 94.71}, "sites": [["Se", "4c", 0.1917, 0, 0.4232], ["S", "4c", 0.171, 0.7974, 0.0883]], "relaxed_in": "r²SCAN+rVV10", "starting_structure": "a calculated one from the Alexandria database"}, "ground_state": {"method": "r²SCAN+rVV10", "program": "dft", "energy_above_hull_meV_per_atom": 46, "magnetic_order": "none"}, "notes_on_the_results": {"notes": ["The bands are r²SCAN's, corrected by a fit to HSE06's own levels at 70 k-points. Near the edges the fit misses a point that is left out of it by about 3 meV, on average.", "The bands have a gap of 2.36 eV, against a gap of 1.71 eV in r²SCAN with spin–orbit coupling.", "Within 0.3 eV of their top, the valence bands have maxima at a point near k = (0.45, 0, 0.05) (2 valleys, in one spin–orbit branch), at a point near k = (0.45, 0, 0) (2 valleys, in one spin–orbit branch, 0.01 eV lower) and at the zone-boundary point k = (0, 1, 0.5) (one valley, 0.20 eV lower). Here k is in the reciprocal axes of the conventional cell. Valleys with a barrier of under 15 meV between them count as one. Where the coupling parts the spins, a valley that is named for a point may lie beside it.", "The highest power factor is sought among the dopings of 10¹⁷ to 10²¹ per cm³ that give the coefficient the carriers' own sign, and leave the Fermi level within 0.5 eV of the gap. At 600 and 900 K it is still rising at one of those limits."]}, "run_times": {"this_property": ["r²SCAN single point, 2 runs (4 atoms): 8 s (96 k-points) and 10 s (360 k-points) on 4 vCPUs (AMD EPYC).", "r²SCAN single point with band energies, 4 runs (4 atoms, 96 k-points): from 8 s (bands at 25 k-points) to 17 s (bands at 178 k-points) on 4 vCPUs (AMD EPYC), summing to 45 s.", "r²SCAN+SOC single point with band energies, 4 runs (4 atoms, 96 k-points): from 11 s (bands at 146 k-points) to 21 s (bands at 264 k-points) on 16 vCPUs (AMD EPYC), summing to 61 s.", "r²SCAN+SOC single point with band energies, 3 runs (4 atoms, 96 k-points): from 12 s (bands at 4 k-points) to 20 s (bands at 22 k-points) on 4 vCPUs (AMD EPYC), summing to 48 s.", "Gaussian-process model of a hybrid's correction to the bands, 3 runs: 4 to 5 s each on 4 vCPUs (AMD EPYC), summing to 13 s.", "HSE06+SOC single point with band energies, 2 runs (4 atoms, 60 k-points, light settings): 39 s (bands at 20 k-points) and 53 s (bands at 28 k-points) on 16 vCPUs (AMD EPYC).", "BoltzTraP2, band interpolation and Boltzmann transport (4 atoms, 10 bands, 632 irreducible k-points): 15 s on 4 vCPUs (AMD EPYC).", "BoltzTraP2, band interpolation and search for valleys (4 atoms, 10 bands, 632 irreducible k-points): 9 s on 4 vCPUs (AMD EPYC).", "Together these used 51 vCPU-minutes."]}}